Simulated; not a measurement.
{"formula": "Sc6Ru7Al16", "space_group": "Fm-3m", "property": "optical response and colour of a metal", "method": {"name": "r²SCAN", "program": "dft", "known_error": "In our tests on 21 metals, its reflectance near 633 nm missed the measured one by 4 percentage points in the median, but by 19 to 28 in copper, TiN and AuAl₂, and in an earlier test by 38 in VN."}, "notes": ["The spectrum is that of independent particles, without local fields or spin–orbit coupling. The free electrons' damping isn't calculated, but taken as 0.1 eV. The transitions between bands are smeared by 0.1 eV, and their lifetimes, which would smooth peaks and dips, are left out.", "A reflectance is a flat surface's at normal incidence, and the colour is that of its mirror reflection in daylight. They and ε are means over polarisations. The film is free-standing and has that mean ε, and the sunlight is AM1.5G. The sphere is far smaller than the wavelength, and a value for a range is a mean over photon energy.", "The lowest plasmon is taken as the first energy at which ε₁ rises through zero with an ε₂ under 2, or under 5 if that zero is sharp. The strongest peak of energy loss can lie far higher. Over 8 eV ε₁ often grazes zero, so the plasmon can be many eV wide, and another zero could have counted. Its energy hasn't been tested against measurement."], "values": {"unscreened_plasma_energy_of_free_electrons_eV": 2.56, "lowest_plasmon_eV": 18.53, "interband_onset_eV": null, "reflectance_percent": {"450 nm": 41, "550 nm": 49, "633 nm": 52, "650 nm": 55}, "permittivity_at_633_nm": {"ε1": -3.3, "ε2": 13}, "interband_ε2": {"0.5 eV": 51, "0.75 eV": 68, "1 eV": 49, "1.25 eV": 34, "1.5 eV": 22, "2 eV": 12, "3 eV": 9.6, "5 eV": 8.2}, "plasmonic_quality_−ε1/ε2_at_633_nm": 0.26, "colour_CIELAB": {"L*": 76, "a*": -2, "b*": 7, "C*": 8}, "sunlight_absorbed_by_an_opaque_piece_percent": 41, "daylight_through_a_10_nm_film_percent": 33, "absorption_of_a_small_sphere_in_water_um2_per_um3": {"400 to 700 nm": 22, "700 to 1350 nm": 5.2}, "mean_interband_ε2_from_800_to_2500_nm": 46}, "structure": {"cell": {"a": 12.315}, "sites": [["Sc", "24e", 0.289, 0, 0], ["Ru", "4a", 0, 0, 0], ["Ru", "24d", 0, 0.25, 0.25], ["Al", "32f", 0.1205, 0.1205, 0.1205], ["Al", "32f", 0.3351, 0.3351, 0.3351]], "relaxed_in": "r²SCAN", "starting_structure": "a calculated one from the Materials Project"}, "ground_state": {"method": "r²SCAN", "program": "dft", "energy_above_hull_meV_per_atom": 11, "magnetic_order": "none"}, "notes_on_the_results": {"notes": ["The mean ε₁ first rises through zero at 0.52 eV, but with an ε₂ of 53 that is too damped to count as a plasmon. The lowest zero that is sharp, or has little loss, is the plasmon at 18.53 eV.", "Up to 8 eV, the mean ε₂ of the transitions between bands has a local peak of 9.9 at 4.6 eV. It is already over 1 at 0.3 eV, the lowest energy that is looked at, so no onset is given. A clear window, in which it stays under 1 just above the plasmon, is looked for only where the plasmon lies under 5 eV.", "Between 0.5 and 5 eV, a small sphere of it in water absorbs with its most prominent peak at 3.52 eV, where its cross-section for each volume is 37 μm² per μm³ and ε is 0.94 + 7.6i. By 5 eV that cross-section has risen further, to 48. The sphere's plasmon needs ε₁ near −3.5 and a small ε₂."]}, "run_times": {"this_property": ["r²SCAN single point with independent-particle optics (29 atoms, 5×5×5 k-mesh, 204 empty bands): 27 min on 4 vCPUs (AMD EPYC)."]}}